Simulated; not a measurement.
{"formula": "CaLaCo4P4", "space_group": "P4/mmm", "property": "magnetic ground state among collinear orders", "method": {"name": "r²SCAN", "program": "dft", "known_error": "On metals of V to Ni other than oxides and halides in our tests, it told rightly whether a magnet has a net moment or is an antiferromagnet in 82 of 96, made strong magnets' net moments 14% too large on average, and gave moments to 13 of 22 that have no magnetic order. Its competing phases and elements may have used any of our builds. Put on one zero, their energies agreed within 0.13 meV per atom in nine of ten, but about one magnetic run in fifty ended in another state."}, "notes": ["The moments are spins alone, and a site's is that within a sphere whose radius is about 0.4 of its atom's shortest bond.", "The polarisation is averaged over about 0.1 eV.", "Moments that are too large can reverse the polarisation's sign, as they do in iron.", "r²SCAN puts the magnetic metals Cr, Fe and Co too low in energy beside many of their compounds, so one that has been made can seem unstable, most of all where that element is among its competing phases.", "In our tests r²SCAN made most magnetic metals' net moments too large, a few by over half. A weak moment can be several times too large, and even a large one may not be real."], "caution": "Some of these results are doubtful; see the notes after them.", "values": {"magnetic_order": "ferromagnetic", "kind_of_order_is_decided_in_this_method": false, "net_moment_μB_per_formula_unit": 2.96, "magnetisation_T": 0.23, "site_moments_μB": {"La": 0.05, "Co": 0.74}, "spin_polarisation_at_fermi_level_percent": 13, "list_of_orders": [{"order": "parallel spins", "energy_meV_per_magnetic_atom": 0}, {"order": "spins opposed in none of the Co–Co pairs at 2.71 Å, all at 4.77 Å and none at 5.47 Å", "energy_meV_per_magnetic_atom": 0.3}, {"order": "spins opposed in none of the Co–Co pairs at 2.71 Å, none at 4.77 Å and all at 5.47 Å", "energy_meV_per_magnetic_atom": 0.6}, {"order": "spins opposed in none of the Co–Co pairs at 2.71 Å, all at 4.77 Å and all at 5.47 Å", "energy_meV_per_magnetic_atom": 3.6}, {"order": "spins opposed in all of the Co–Co pairs at 2.71 Å, none at 4.77 Å and all at 5.47 Å (0.3 μB on Co)", "energy_meV_per_magnetic_atom": 121}]}, "structure": {"cell": {"a": 3.828, "c": 10.238}, "sites": [["Ca", "1a", 0, 0, 0], ["La", "1d", 0.5, 0.5, 0.5], ["Co", "4i", 0, 0.5, 0.2331], ["P", "2g", 0, 0, 0.3405], ["P", "2h", 0.5, 0.5, 0.1253]], "relaxed_in": "r²SCAN", "starting_structure": "a guess, made by putting other elements into another crystal's structure, and relaxing or resizing it with learned potentials"}, "ground_state": {"method": "r²SCAN", "program": "dft", "energy_above_hull_meV_per_atom": 1}, "notes_on_the_results": {"notes": ["By their coarse meshes of k-points, the list's energies can be several meV off.", "The magnetic order is undecided, since the lowest states are too close to rank with confidence. One of them has opposed spins and no net moment, and the values are for another.", "This is the lowest state found from 15 collinear starts. The list's distances and energies, per Co, are from rougher runs with fewer k-points, on the structure relaxed from parallel spins. With the full k-points, and relaxed only where that promised a gain, the best other state lies 2.8 meV per Co higher. The list leaves out further states, from +41 up."]}}